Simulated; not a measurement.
{"formula": "LiZnPdF6", "space_group": "P4_2nm", "property": "refractive index and optical absorption", "method": {"name": "r²SCAN by independent particles, moved to HSE06's gap, without excitons, local fields, phonons or spin–orbit coupling", "program": "dft", "known_error": "We have no test on magnets, and in our tests on 54 other crystals with direct gaps over 1.2 eV, it missed the refractive index measured below the gap by 3% on average."}, "notes": ["The onsets share the error of HSE06's gap. In our one test on a magnet of a 4d or 5d metal HSE06's gap was about 2 eV wider than the measured one, and in 44 magnetic insulators of 3d metals it missed by 0.7 eV on average.", "The remaining notes are on the crystal's structure and ground state.", "r²SCAN can choose the wrong magnetic order, or give one to a crystal that really has none."], "caution": "Some of these results are doubtful; see the notes after them.", "values": {"refractive_index_at_long_wavelengths": 1.71, "electronic_permittivity": 2.91, "refractive_index_at_589_nm": 1.76, "refractive_index_at_589_nm_by_polarisation": {"across c": 1.76, "along c": 1.77}, "birefringence_at_long_wavelengths": 0.019, "birefringence_at_589_nm": 0.009, "abbe_number": null, "onset_of_direct_absorption_at_1_per_μm_eV": 2.41, "onset_above_band_gap_eV": 0.1, "onset_of_direct_absorption_at_10_per_μm_eV": 4.48, "direct_absorption_at_589_nm_per_μm": 0, "efficiency_of_an_ideal_solar_cell_0.5_μm_thick_by_direct_absorption_percent": 8.2}, "structure": {"cell": {"a": 4.61, "c": 9.623}, "sites": [["Li", "2a", 0, 0, 0], ["Zn", "2a", 0, 0, 0.3433], ["Pd", "2a", 0, 0, 0.6722], ["F", "4c", 0.201, 0.201, 0.5039], ["F", "4c", 0.1998, 0.1998, 0.8406], ["F", "4c", 0.2027, 0.2027, 0.1735]], "relaxed_in": "r²SCAN", "starting_structure": "a calculated one from the Alexandria database"}, "ground_state": {"method": "r²SCAN", "program": "dft", "energy_above_hull_meV_per_atom": 26, "magnetic_order": "ferromagnetic", "kind_of_order_is_decided_in_this_method": false}, "notes_on_the_results": {"notes": ["Every transition is moved up by 1.71 eV, which makes the least direct gap 2.37 eV, as in HSE06. The band gap in HSE06 is 2.31 eV, and without phonons nothing is absorbed between the two.", "The transition across r²SCAN's least direct gap, at A, is weak: its Kane energy 2|p|²/m is 0.01 eV, as a mean over polarisations (0.02 across c and 0.00 along c). That is summed over the 2 transitions within about 0.03 eV of the lowest. No transition at that point up to 3.0 eV higher has a mean Kane energy of 1 eV.", "Some polarisation reaches 1 per μm at 2.39 eV, and at 2.72 eV all of them do, a spread of 0.33 eV. By axis, it is first reached at 2.39 eV across c and 2.72 eV along c. In between, the strongest absorption falls back to 1.4 per μm, at 2.52 eV.", "Up to 9 eV, the mean ε₂, smoothed by 0.1 eV, has peaks of 0.22 at 2.7 eV, 1.5 at 4.7 eV and 4.0 at 6.6 eV.", "The mean index rises by 0.0503 from 656 to 486 nm, for an Abbe number of 15.2, which doesn't count, since the crystal absorbs at or near those wavelengths.", "Sunlight (AM1.5G) offers 8.8 mA/cm² above the band gap of 2.31 eV, of which a film 500 nm thick on a mirror, with no reflection at its front, absorbs 4.5 by direct transitions. With only the radiative loss of a perfect absorber with that gap, a film's efficiency would be 8.2%. That is as uncertain as the absorption near the edge.", "The shift exceeds the gap that it corrects, so the strength of the absorption near the edge is uncertain. Where that absorption is strong, the index is uncertain too, even at long wavelengths. In a magnet one shift for all transitions is crude, and those within an ion's own shell, which colour many such crystals, are missing.", "The remaining notes are on the crystal's structure and ground state.", "The magnetic order is undecided, since the lowest states are too close to rank with confidence.", "Without a U, the gap in r²SCAN of a compound with moments on an open d shell can be several times too narrow."]}, "run_times": {"this_property": ["HSE06 single point with band energies (18 atoms, 75 k-points, bands at 5 k-points, spin-polarised): 85 s on 16 vCPUs (Intel Xeon).", "r²SCAN single point with independent-particle optics (18 atoms, 196 k-points, 98-point k-mesh for the optics, 134 bands, k·p interpolation between the k-points, spin-polarised): 2.6 min on 4 vCPUs (Intel Xeon).", "r²SCAN single point with independent-particle optics (18 atoms, 196 k-points, 1 k-point for the optics, 33 empty bands, spin-polarised): 1.9 min on 4 vCPUs (Intel Xeon).", "Together these used 41 vCPU-minutes."]}}